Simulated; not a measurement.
{"formula": "MnFeCoGe", "space_group": "F-43m", "property": "magnetic moments under pressure", "method": {"name": "r²SCAN, from cells of slightly less and more volume with the shape and atoms relaxed, at 0 K", "program": "dft", "known_error": "In our tests of r²SCAN on three strongly magnetic metals, the net moment's fall with pressure was within 12% of the measured one in two of them, but three times too small in YFe₂, and in 29 crystals whose d ln m/d ln V was 1 or more, another meta-GGA found no magnetic order in half, and typically differed by a factor of two in the rest."}, "notes": ["The remaining notes are on the crystal's structure and ground state.", "r²SCAN puts the magnetic metals Cr, Fe and Co too low in energy beside many of their compounds, so one that has been made can seem unstable, most of all where that element is among its competing phases.", "r²SCAN can give a metal moments that are too large, or that the real one lacks, and can choose the wrong order."], "values": {"log_moment_slope_with_log_volume": 1.12, "hydrostatic_bulk_modulus_GPa": 200}, "structure": {"cell": {"a": 5.672}, "sites": [["Mn", "4a", 0, 0, 0], ["Fe", "4c", 0.25, 0.25, 0.25], ["Co", "4d", 0.75, 0.75, 0.75], ["Ge", "4b", 0.5, 0.5, 0.5]], "relaxed_in": "r²SCAN", "starting_structure": "a calculated one from the Materials Project"}, "ground_state": {"method": "r²SCAN", "program": "dft", "energy_above_hull_meV_per_atom": 129, "magnetic_order": "ferromagnetic"}, "notes_on_the_results": {"notes": ["With 2% less and more volume (steps of 0.02 in ln V), and the shape and atoms relaxed, in the same magnetic order, the pressure changes by +4.26 and −3.76 GPa, which is a bulk modulus of 200 GPa.", "The integral of the spin density's size, which is 1.26 μB per atom, changes by −2.11% when squeezed and by +2.38% when stretched, so d ln m/d ln V is 1.12. The net moment changes by −0.005 and +0.004 μB per formula unit."]}, "run_times": {"this_property": ["r²SCAN relaxation in a fixed cell, 3 runs (4 atoms, 17×17×17 k-mesh, spin-polarised, 1 step): 11 to 13 s each on 16 vCPUs (AMD EPYC), summing to 35 s."]}}